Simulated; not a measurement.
{"formula": "BiSbO3", "space_group": "Pnnm", "property": "surface energy and band edges", "of": {"face": "(0 1 0)", "termination": "Bi, with O at 0.09 Å beneath it as cut"}, "method": {"name": "r²SCAN+rVV10 on a slab, with HSE06 for the band edges that are marked so", "program": "dft", "known_error": "In our tests on ten faces, ionisation energies were on average 0.4 eV off in HSE06 and 0.8 in r²SCAN, and up to 1.1 and 1.7 too low (MgO), and seven faces' affinities 0.3 and 0.4 eV off on average, and up to 0.9 and 1.2; the surface energy is untested."}, "notes": ["Layers, chains or molecules can stay where the learned potential left them, with forces under the limit, so the outer atoms' moves are unsure.", "The cut breaks no bond between nearest neighbours.", "The slab is bare and stoichiometric. A learned potential (PET-OMat) chose its cut and starting positions, from which r²SCAN+rVV10 relaxed it, with its middle held. A reconstruction may have been missed.", "The remaining notes are on the crystal's structure and ground state.", "Without spin–orbit coupling, a wide gap in r²SCAN+rVV10 of an oxide of Bi is typically within about 10% of the measured edge of absorption.", "With spin–orbit coupling a gap in r²SCAN+rVV10 is usually too narrow, so it needn't be nearer the real one than the gap without."], "caution": "The crystal's structure or ground state is in some doubt; see the notes after the results.", "structure": {"cell": {"a": 5.78, "b": 14.2, "c": 4.263}, "sites": [["Bi", "4g", 0.237, 0.0923, 0], ["Sb", "4g", 0.1883, 0.3554, 0], ["O", "4g", 0.0896, 0.2257, 0], ["O", "4g", 0.1383, 0.5984, 0], ["O", "4g", 0.4032, 0.8751, 0]], "relaxed_in": "r²SCAN+rVV10", "starting_structure": "a guess, made by putting other elements into another crystal's structure, and relaxing or resizing it with learned potentials", "slab": {"atoms": 40, "thickness_A": 28.4, "surface_cell": {"a": 4.26, "b": 5.78, "gamma": 90.0}}}, "values": {"surface_energy_J_per_m2": 0.2, "cleavage_energy_meV_per_A2": 25.3, "ionisation_energy_eV": 5.01, "electron_affinity_eV": 1.83, "ionisation_energy_hse06_eV": 5.36, "electron_affinity_hse06_eV": 1.56, "gap_at_face_eV": 3.18, "tensile_surface_stress_averaged_over_directions_N_per_m": 0.3, "outer_atoms_move_out_from_slab_middle_A": {"Bi": 0.03}}, "ground_state": {"method": "r²SCAN+rVV10", "program": "dft", "energy_above_hull_meV_per_atom": 89, "magnetic_order": "none"}, "notes_on_the_results": {"notes": ["The values leave out spin–orbit coupling, which takes the crystal's gap from 3.18 to 2.87 eV, and can move both band edges.", "The remaining notes are on the crystal's structure and ground state.", "The crystal's relaxation began in space group P2_1/c with 20 atoms in the primitive cell, and ended within 0.03 Å of the higher symmetry of space group Pnnm.", "Learned potentials relaxed some other structures of this formula and put them higher, and DFT didn't calculate them, so one may still be lower."]}, "run_times": {"this_property": ["The learned potential PET-OMat, first guess at the structure, which DFT may not use (20 atoms): 10 s on 4 vCPUs (Intel Xeon).", "The learned potential PET-OMat, screening and relaxations of candidate slabs, 2 runs (at most 128 atoms): 81 s (1 face) and 6.0 min (12 faces) on 16 vCPUs (AMD EPYC).", "r²SCAN+rVV10 relaxation in a fixed cell, 4 runs (cell with vacuum): from 12 s (20 atoms, 12 k-points, 6 steps) to 84 s (40 atoms, 8 k-points, 9 steps) on 16 vCPUs, summing to 3.3 min.", "r²SCAN+rVV10 single point, 4 runs (cell with vacuum): from 10 s (20 atoms, 20 k-points) to 53 s (40 atoms, 20 k-points) on 16 vCPUs (Intel Xeon), summing to 2.2 min.", "r²SCAN+rVV10 single point, 4 runs: from 19 s (20 atoms, 9 k-points, cell with vacuum) to 50 s (40 atoms, 3 k-points, cell with vacuum) on 4 vCPUs (Intel Xeon), summing to 2.3 min.", "r²SCAN+rVV10 single point with band energies, 2 runs (cell with vacuum): 85 s (40 atoms, 20 k-points, bands at 46 k-points) and 1.9 min (60 atoms, 10 k-points, bands at 21 k-points) on 16 vCPUs (Intel Xeon).", "r²SCAN+rVV10 single point with band energies, 2 runs (20 atoms, bands at 1 k-point): 16 s (18 k-points) and 17 s (20 k-points) on 4 vCPUs (Intel Xeon).", "HSE06 single point with band energies (20 atoms, 18 k-points, bands at 3 k-points): 25 s on 16 vCPUs (AMD EPYC).", "HSE06 single point, 2 runs (cell with vacuum): 32 s (20 atoms, 9 k-points) and 65 s (40 atoms, 3 k-points) on 16 vCPUs (Intel Xeon).", "Together these used 5.1 vCPU-hours.", "These runs were for 2 cuts of its faces together."]}}